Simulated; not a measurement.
{"formula": "Y12Pd6Al", "space_group": "Im-3", "property": "electric field gradients and quadrupole couplings", "method": {"name": "r²SCAN", "program": "our DFT code", "known_error": "In our tests on 74 crystals, 83 quadrupole couplings of various elements lay typically 10% from the measured ones, and within 25% four times in five, though small ones can be far off."}, "notes": ["The gradients are for atoms at rest. Vzz is the tensor's principal value of largest size. A coupling is the size of eQVzz/h, for the isotope's tabulated quadrupole moment Q (Stone, IAEA, INDC(NDS)-0833, 2021).", "The gradient at Pd is what is left of large parts that cancel. In our repeats of gradients over 0.3 × 10²¹ V/m² that passed our other checks, our DFT code's and VASP's sizes differed by over a quarter at 3 of 36 sites of Pd and 12 of 55 of Pt."], "caution": "Some of these results are doubtful; see the notes after them.", "values": {"sites": {"Y": {"Vzz_1e21_V_per_m2": -2.38, "asymmetry": 0.45}, "Pd": {"Vzz_1e21_V_per_m2": -17.4, "asymmetry": 0.82, "Vzz_axis": "along ⟨100⟩", "isotope": "105Pd", "quadrupole_coupling_size_MHz": 278, "highest_NQR_line_MHz": 75.8}, "Al": {"Vzz_1e21_V_per_m2": 0.0}}}, "structure": {"cell": {"a": 9.945}, "sites": [["Y", "24g", 0, 0.1822, 0.2973], ["Pd", "12e", 0.1369, 0, 0.5], ["Al", "2a", 0, 0, 0]], "relaxed_in": "r²SCAN", "starting_structure": "a calculated one from the Alexandria database"}, "ground_state": {"method": "r²SCAN", "program": "our DFT code", "energy_above_hull_meV_per_atom": 25, "magnetic_order": "none"}, "notes_on_the_results": {"notes": ["By Löwdin's projections, Pd's d orbitals hold 9.31 electrons, and dxy + dx²−y² − (dxz + dyz)/2 − dz² is −0.02, with z along the axis of Vzz. These counts move charge from anions to cations, so they compare only between sites with like neighbours, and to about 0.03 electron. A positive imbalance makes Vzz more positive, but uneven p orbitals, which aren't counted, often outweigh it.", "At Y, a coarser mesh of k-points may change the gradient by up to a quarter, or by 0.04 × 10²¹ V/m² where it is small.", "Where the asymmetry is near 1, Vzz's sign and axis say little."]}, "run_times": {"this_property": ["Our DFT code, r²SCAN single point with electric field gradients, 2 runs (19 atoms): 9 s (6×6×6 k-mesh) and 16 s (8×8×8 k-mesh) on 16 vCPUs (AMD EPYC).", "Our DFT code, r²SCAN single point (19 atoms, 6×6×6 k-mesh): 15 s on 16 vCPUs (AMD EPYC).", "Together these used 11 vCPU-minutes."]}}